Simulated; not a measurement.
{"formula": "RaHBr", "space_group": "P4/nmm", "property": "electric field gradients and quadrupole couplings", "method": {"name": "r²SCAN+rVV10", "program": "dft", "known_error": "In our tests on 74 crystals, 83 quadrupole couplings of various elements lay typically 10% from the measured ones, and within 25% four times in five, though small ones can be far off."}, "notes": ["The gradients are for atoms at rest. Vzz is the tensor's principal value of largest size. A coupling is the size of eQVzz/h, for the isotope's tabulated quadrupole moment Q (Stone, IAEA, INDC(NDS)-0833, 2021).", "We haven't compared a gradient at Ra with measurement, so the known error doesn't cover it.", "Our tests had no ²H.", "The values leave out spin–orbit coupling.", "The remaining notes are on the crystal's structure and ground state.", "Nearly all the compounds of Ra from which the hull is built are copies of like elements' compounds, so a missing competing phase is likelier than usual.", "The gap in r²SCAN+rVV10 is typically 20 to 30% too narrow, by our tests."], "structure": {"origin_choice": 2, "cell": {"a": 4.673, "c": 7.461}, "sites": [["Ra", "2c", 0.25, 0.25, 0.196], ["H", "2a", 0.75, 0.25, 0], ["Br", "2c", 0.25, 0.25, 0.6585]], "relaxed_in": "r²SCAN+rVV10", "starting_structure": "a guess, made by putting other elements into another crystal's structure, with its cell estimated from like compounds, by learned potentials and a fit to DFT's volumes"}, "values": {"sites": {"Ra": {"Vzz_1e21_V_per_m2": 5.24, "asymmetry": 0.0}, "H": {"Vzz_1e21_V_per_m2": -0.028, "asymmetry": 0.0, "isotope": "2H", "quadrupole_coupling_size_MHz": 0.0019, "highest_NQR_line_MHz": 0.0015}, "Br": {"Vzz_1e21_V_per_m2": -0.83, "asymmetry": 0.0, "Vzz_axis": "along c (towards a neighbouring Ra)", "isotope": "79Br", "quadrupole_coupling_size_MHz": 6.23, "highest_NQR_line_MHz": 3.11}}}, "ground_state": {"method": "r²SCAN+rVV10", "program": "dft", "energy_above_hull_meV_per_atom": 0, "magnetic_order": "none"}, "notes_on_the_results": {"notes": ["By Löwdin's projections, Br's p orbital along the axis of Vzz holds 1.80 electrons, and the two across it 1.79 each on average. These counts move charge from anions to cations, so they compare only between sites with like neighbours, and to about 0.03 electron. In our tests an imbalance of under 0.2 electron followed the gradient poorly."]}, "run_times": {"this_property": ["r²SCAN+rVV10 single point with electric field gradients (6 atoms, 256 k-points): 15 s on 4 vCPUs (Intel Xeon).", "r²SCAN+rVV10 single point (6 atoms, 256 k-points): 14 s on 4 vCPUs (Intel Xeon).", "Together these used 1.9 vCPU-minutes."]}}